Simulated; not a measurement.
{"fragment": "CH3", "formula": "CH3", "covered_by": "CH2CHCH2*, 3 in the cell, or 2.7 a nm²", "face": "Mo(110)", "about": "Part of a network of reactions for the thermal atomic layer deposition of Mo on itself. The slab was cut from the crystal at rev-vdW-DF2's lattice (a = 3.149 Å), and is 6.7 Å thick, with its lowest 50% of atoms held. In rev-vdW-DF2's tests of this slab with Cl, CO and an adatom, a finer k-mesh than the energies' moved an energy of adsorption by up to 0.03 eV (1.5%), a wider cell (where the site was the same) by 0.02 eV (0.8%), and more held layers by 0.02 eV (0.9%), where the percentages are of those energies' mean size. ", "method": "Plane-wave PAW DFT in our DFT code. rev-vdW-DF2 made the structures and vibrations, from starts that learned potentials proposed, and r²SCAN+rVV10, optB88-vdW and RPBE are single points on those structures. optB88-vdW is close kin to rev-vdW-DF2, so their agreement shows little. RPBE has no dispersion, so it binds large fragments too weakly, to the slab and to each other. A star marks what is adsorbed. Energies are electronic, with no zero-point energy unless they say so. PET-MAD ran with D3 dispersion. The slab is Mo64, with its lowest 32 atoms held, in a cell of 1.12 nm² by 22.5 Å, with a dipole correction. Its k-mesh is 2×2 shifted for structures and 3×3 for energies, which are extrapolated from a Gaussian smearing of 0.2 eV. Each energy had a search for lower electronic states. rev-vdW-DF2's also tested for a magnet, and the other methods have spin only where it found one. In a bond or a structure the slab's atoms are marked (s) and the layer's (l), and z is from the slab's highest atom under the layer alone. Atoms count as bonded within 1.22 times the sum of their covalent radii plus 0.1 Å, and hollows of different stacking aren't told apart. Wavenumbers are with the slab held still, so by the reduced mass the stretch of a bond to one of its atoms is too low, by up to about half where that atom is much the lighter. The layer is held still too, so the stretch of a heavy atom's bond to one of its light atoms can be several times too low. The layer's copies are spectators, and whatever the equation names is added to them. Every structure has that same count, which stay whole on the slab but are arranged anew, and its energy is taken against the layer alone, as its own search arranged it, which needn't be the lowest way. What is added can squeeze the spectators into the rest of a small cell, which can cost more than on a wide face at this coverage. Only a metal atom that is added, bare or in a complex, may bond to spectators, and not if one of its ligands is their like. Any other bond to one counts as another species, and so as another step. Whether such a layer would form, or last at a process's temperature, isn't tested here.", "the_layer_alone_in_rev-vdW-DF2": {"copies_by_their_bonds": {"C to 1 Mo; C to 2 Mo; C to 3 Mo; H to 1 Mo (×2)": 2, "C to 1 Mo; C to 3 Mo (×2); H to 1 Mo (×2)": 1}}, "known_errors": ["Against 9 binding energies of H, O and small molecules on Ru, Rh and Ir, derived from measurements, the mean absolute error was 0.33 eV (29% of the mean size) in rev-vdW-DF2, 0.49 (43%) in r²SCAN+rVV10, 0.33 (29%) in optB88-vdW and 0.29 (25%) in RPBE. In rev-vdW-DF2, all of them were too strong. RPBE's error is mostly that of NH₃ and two alkanes, which it binds too weakly or not at all. In rev-vdW-DF2, 7 differences between them of over 0.2 eV (0.61 on average) were 25% off, and 100% had the right sign. So rev-vdW-DF2 missed our pass mark (0.2 eV and 25%, with differences under 50% off and 85% right in sign). Trends between faces are barely tested. No measured case had a halogen, a precursor or a large ligand, or was on Mo or a compound.", "That check is of clean faces. Among spectators only two values were checked, water's binding among O on Ru and CO's barrier to burning among O on Rh (with 0.44 of a layer, against the measured 0.5), and the mean absolute error was 0.18 eV (20% of the mean size) in rev-vdW-DF2, 0.33 (37%) in r²SCAN+rVV10, 0.18 (21%) in optB88-vdW and 0.27 (30%) in RPBE. These are too few for a pass.", "A lower arrangement may exist. A fragment that is no step's reactant has seldom had such a start.", "Of 161 random states and tops on covered faces, a search twice as long from another seed found one lower by over 0.1 eV for 29 (18%), by 1.12 eV at most, and only a higher one for 25. It found one for 1 of the 2 that had none.", "In 14 random cases with no spin in the narrower cells, VASP's r²SCAN+rVV10 gave the saddles' heights over their two ends within 0.008 eV of this program's on average (1.0% of their mean size), and 0.04 eV at worst."], "search": "The learned potential PET-MAD relaxed 72 starts, and then 32 changes to the lowest. Some were set aside, as a spectator broke up (5 starts); it bonded to a spectator (5 starts). Another learned potential relaxed the lowest again. DFT relaxed 5 of the proposed structures.", "reaction": "CH3(g) → CH3*", "its_energy_eV": {"covered": {"rev-vdW-DF2": -2.44, "r²SCAN+rVV10": -2.39, "optB88-vdW": -2.37, "RPBE": -1.75, "range": "0.69 eV, 31% of their mean size (0.07 eV without RPBE)", "signs": "agree"}, "clean": {"rev-vdW-DF2": -2.68, "r²SCAN+rVV10": -2.65, "optB88-vdW": -2.58, "RPBE": -2.04}}, "rise_from_the_clean_face_eV": {"rev-vdW-DF2": 0.25, "r²SCAN+rVV10": 0.26, "optB88-vdW": 0.2, "RPBE": 0.29, "range": "0.09 eV, 36% of their mean size (0.06 eV without RPBE)", "signs": "agree"}, "in_rev-vdW-DF2": {"bonded": "C to 3 Mo", "bonded_on_the_clean_face": "C to 3 Mo", "bonds_to_the_slab_Å": {"C1–Mo(s)": [2.3, 2.45, 2.46]}, "own_bonds_Å": {"C1–H2": 1.12, "C1–H3": 1.12, "C1–H4": 1.12}, "bader_charge_e": -0.54, "bader_charges_e": {"C1": -0.52, "H2": 0.01, "H3": -0.02, "H4": -0.01}, "work_function_eV": {"the_layer_alone": 3.64, "with_it": 3.5}, "wavenumbers_cm-1": "224 245 360 400 412 499 1174 1288 1296 2728 2766 2815", "to_the_nearest_spectators_Å": ["H3–H(l) 2.04", "H4–H(l) 2.09", "H3–H(l) 2.75"], "structure_Å": "C1 0.00 0.00 1.66; H2 0.79 -0.61 2.17; H3 -0.98 -0.38 2.04; H4 0.08 1.02 2.09; Mo(s) 1.20 -0.86 -0.10; Mo(s) 0.21 1.71 -0.10; Mo(s) -1.51 -0.80 -0.10; H(l) -2.11 -2.05 2.42; H(l) 0.76 2.97 2.42; H(l) -3.26 1.15 2.22"}, "run_times": ["a search for a fragment's layers with the learned potential PET-MAD (128 atoms): 2,305 s on 16 vCPUs (AMD EPYC).", "anneals by molecular dynamics, and relaxations with a learned potential, and not DFT (88 atoms): 115 s on one shared H100.", "relaxations with a learned potential, and not DFT, 2 runs (88 to 92 atoms): 1 to 2 s each on one shared H100.", "rev-vdW-DF2 relaxation of a slab in our DFT code, 9 runs (88 to 92 atoms): 65 to 326 s each on 16 vCPUs (AMD EPYC, Intel Xeon).", "rev-vdW-DF2 single point on a slab in our DFT code, with a search for lower electronic states, 5 runs (88 to 92 atoms): 32 to 616 s each on 16 vCPUs (AMD EPYC, Intel Xeon).", "a search for a fragment's poses with the learned potential PET-MAD (68 atoms): 51 s on 16 vCPUs (AMD EPYC).", "a search for a fragment's poses among spectators with the learned potential PET-MAD (92 atoms): 223 s on 16 vCPUs (Intel Xeon).", "r²SCAN+rVV10 single point on a slab in our DFT code, with a search for lower electronic states, 2 runs (88 to 92 atoms): 117 to 766 s each on 16 vCPUs (AMD EPYC, Intel Xeon).", "optB88-vdW single point on a slab in our DFT code, with a search for lower electronic states, 2 runs (88 to 92 atoms): 44 to 71 s each on 16 vCPUs (AMD EPYC).", "RPBE single point on a slab in our DFT code, with a search for lower electronic states, 2 runs (88 to 92 atoms): 41 to 74 s each on 16 vCPUs (AMD EPYC).", "rev-vdW-DF2 force constants of an adsorbate by finite differences in our DFT code (92 atoms): 1,208 s on 16 vCPUs (Intel Xeon)."]}